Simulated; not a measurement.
{"reaction": "Ge(tBu)Cl3 → GeHCl3 + Me2C=CH2", "what": "β-Hydride elimination from tBu in (tert-butyl)trichlorogermane, in the gas", "ligands": {"tBu": "tert-butyl"}, "about": "Each species is calculated as one uncharged molecule in vacuum, in its lowest form found, whatever its form in a real solid, liquid or vapour. Molecules are chosen to fill series, and some have never been made.", "series": ["β-Hydride elimination from tBu in M(tBu)Cl3, in the gas", "β-Hydride elimination from X in GeCl3X, in the gas", "β-Hydride elimination from tBu in Ge(tBu)Z3, in the gas"], "method": {"program": "The DFT code, in Gaussian basis sets, with all electrons and scalar relativity (X2C).", "structures": "Shapes, conformers and spins were searched with the learned potential OrbMol-v2. The lowest few of each spin were then relaxed in PBE0-D3(BJ), which also gave the harmonic vibrations. That used x2c-TZVPPall on C and H, and the energies' basis on other atoms.", "energies": "Single points on those structures, each with a search for lower electronic states, in x2c-TZVPPall (quadruple zeta from K on) with added diffuse functions, and with no counterpoise correction. Open shells are unrestricted, and so is a singlet where that lowers it. Each species has the spin that is lowest in ωB97M-V, which is the main method. ωB97M(2) is a double hybrid.", "CCSD(T)": "On restricted Hartree–Fock orbitals, in x2c-TZVPPall, plus MP2's change on going to x2c-QZVPPall with added diffuse functions. Hf to Hg instead have cc-pwCVTZ-PP and cc-pwCVQZ-PP, with core potentials. The valence is correlated, with any shells just under it, and the rest is frozen. It isn't extrapolated to a complete basis.", "thermal_terms": "An ideal gas at 1 bar, of rigid rotors with PBE0-D3(BJ)'s unscaled harmonic vibrations. The entropy of modes under about 100 cm⁻¹ is damped by Grimme's formula. Only one conformer counts, so entropies and free energies of floppy molecules are rough. All the methods share these terms, and the spin–orbit shift.", "charges_and_bond_orders": "Intrinsic charges and spin populations come from the DFT code's own form of intrinsic atomic orbitals, and bond orders are Wiberg–Mayer indices in similar orbitals.", "spin_orbit_coupling": "Only degenerate radicals' first-order lowering is counted, from their PBE0 orbitals, or for a free atom from the DFT code's built-in PBE atom."}, "check_against_measurements": "This kind of step is unchecked, as the check had no such case. On 16 measured enthalpies of reductive elimination (of H2, CH4, SiH4 or a halogen, mostly from groups 13 and 14), ωB97M-V is off by a mean of 11 kJ/mol (3.7%), and passes the marks that were set beforehand.", "check_of_the_search": "Of 139 random reactions that were searched again, with 2.5 times the effort and other random starts, 0 of 263 species and 2 of 32 saddles came out over 4 kJ/mol lower. The largest fall in a barrier was 41 kJ/mol (13%). The reaction enthalpies moved by a mean of 0.1 kJ/mol (0.04%). That leaves out 1 whose repeat hadn't ended.", "products_less_reactants": {"enthalpy_at_298_K_kJ_per_mol": {"ωB97M-V": 130.4, "PBE0-D3(BJ)": 138.2, "r²SCAN-D4": 130.6, "ωB97M(2)": 133.8, "CCSD(T)": 132.0}, "agreement": "The 5 values agree on its sign. They span 8 kJ/mol, or 6% of ωB97M-V's.", "its_parts_kJ_per_mol": {"ωB97M-V electronic energy": 145.6, "spin–orbit shift": 0.0, "PBE0-D3(BJ) zero-point energy": -15.3, "heating to 298 K": 0.1}, "PBE0-D3(BJ)_entropy_at_298_K_J_per_mol_K": 180, "ωB97M-V_Gibbs_energy_at_1_bar_kJ_per_mol": {"298 K": 77, "500 K": 39, "700 K": 2}, "D3(BJ)_dispersion's_part_of_PBE0's_value_kJ_per_mol": 21.4}, "barrier": {"path": "One step, in the reactant's spin, in which a hydrogen moves from the ligand's β carbon to the centre, through a four-membered ring. No other mechanism was searched, and one may be faster.", "search": "It's the lowest found in 16 tries with the learned potential OrbMol-v2, refined in PBE0-D3(BJ). It was followed downhill to both sides in PBE0-D3(BJ) too.", "check_against_measurements": "This reaction counts as unchecked, as the check had too few cases like it. A check on 9 measured activation energies (of β-hydride elimination from alkyls of B, Al and Ga, and of the decay of SiH4, Si2H6 and GeH4) missed its marks, as only 5 gave a saddle in PBE0. With ωB97M-V added for such saddles, 9 of the same cases give one, and ωB97M-V is off by a mean of 10 kJ/mol (6.3%), and most on Si2H6, whose saddle lies under its products. Its changes between like molecules are 83% off, and too few are clear for a verdict.", "from_the_separate_reactants_to_the_saddle_without_tunnelling": {"enthalpy_at_298_K_kJ_per_mol": {"ωB97M-V": 361.4, "PBE0-D3(BJ)": 349.7, "r²SCAN-D4": 341.8, "ωB97M(2)": 367.8, "CCSD(T)": 366.3}, "agreement": "The 5 values agree on its sign. They span 26 kJ/mol, or 7% of ωB97M-V's.", "its_parts_kJ_per_mol": {"ωB97M-V electronic energy": 375.4, "spin–orbit shift": 0.0, "PBE0-D3(BJ) zero-point energy": -12.9, "heating to 298 K": -1.1}, "PBE0-D3(BJ)_entropy_at_298_K_J_per_mol_K": 1, "ωB97M-V_Gibbs_energy_at_1_bar_kJ_per_mol": {"298 K": 361, "500 K": 361, "700 K": 361}, "D3(BJ)_dispersion's_part_of_PBE0's_value_kJ_per_mol": -1.6}, "saddle_in_PBE0-D3(BJ)": {"imaginary_wavenumber_cm⁻¹": 791, "breaking": [{"bond": "C–H", "length_Å": 1.79, "order": 0.21}, {"bond": "Ge–C", "length_Å": 2.134, "order": 0.48}], "forming": [{"bond": "Ge–H", "length_Å": 1.647, "order": 0.54}], "moving_hydrogen's_intrinsic_charge_e": -0.09, "centre's_intrinsic_charge_e": 0.93, "atoms_Å": "Ge 0.000 0.000 0.000; C 0.990 -0.514 -2.770; C 1.516 0.104 -1.499; C 2.077 -0.729 -0.507; C 1.989 1.531 -1.617; H 0.154 0.067 -3.162; H 0.650 -1.539 -2.625; H 1.783 -0.514 -3.524; H 2.055 -1.807 -0.617; H 0.983 -0.980 0.887; H 2.777 -0.329 0.217; H 2.345 1.932 -0.668; H 1.184 2.175 -1.974; H 2.806 1.580 -2.344; Cl -1.464 1.309 -1.053; Cl 0.429 1.500 1.533; Cl -1.187 -1.807 -0.331"}}, "rates": {"method": "Transition-state theory for this one path, with no tunnelling or recrossing. It's capped where the step or its reverse would outrun the collisions of hard spheres 5 Å across. It's the forward rate alone, in the high-pressure limit, so a small molecule at a reactor's pressure can be far slower, and a surface far faster. The rates aren't checked against measurements, and an error of 10 kJ/mol changes one 8-fold at 300 °C. The methods share their entropies, whose error can be tenfold too, and isn't in the spread.", "200 °C": {"log10_of_the_rate_per_s": {"ωB97M-V": -26.8, "PBE0-D3(BJ)": -25.6, "r²SCAN-D4": -24.7, "ωB97M(2)": -27.5, "CCSD(T)": -27.4}, "spread_across_methods_in_powers_of_ten": 2.9, "in_ωB97M-V": {"set_by": "the saddle", "ΔH_kJ_per_mol": 361, "log10_of_the_prefactor_of_exp(−ΔH/RT)_per_s": 13.0}}, "300 °C": {"log10_of_the_rate_per_s": {"ωB97M-V": -19.8, "PBE0-D3(BJ)": -18.7, "r²SCAN-D4": -18.0, "ωB97M(2)": -20.4, "CCSD(T)": -20.2}, "spread_across_methods_in_powers_of_ten": 2.4, "in_ωB97M-V": {"set_by": "the saddle", "ΔH_kJ_per_mol": 360, "log10_of_the_prefactor_of_exp(−ΔH/RT)_per_s": 13.0}}, "400 °C": {"log10_of_the_rate_per_s": {"ωB97M-V": -14.8, "PBE0-D3(BJ)": -13.9, "r²SCAN-D4": -13.3, "ωB97M(2)": -15.3, "CCSD(T)": -15.2}, "spread_across_methods_in_powers_of_ten": 2.0, "in_ωB97M-V": {"set_by": "the saddle", "ΔH_kJ_per_mol": 360, "log10_of_the_prefactor_of_exp(−ΔH/RT)_per_s": 13.1}}}, "species": [{"species": "Ge(tBu)Cl3", "name": "(tert-butyl)trichlorogermane", "formula": "C4H9Cl3Ge", "spin": "singlet", "starts_relaxed": {"by the learned potential": 16, "by DFT, until clearly higher": 1}, "in_PBE0-D3(BJ)": {"bonds_to_the_centre": [{"ligand": "tBu", "count": 1, "distances_Å": {"Ge–C": 1.963}, "bond_order": 0.81, "relaxed_force_constant_N_per_m": 224, "ligand's_intrinsic_charge_e": -0.09}, {"ligand": "Cl", "count": 3, "distances_Å": {"Ge–Cl": 2.142}, "bond_order": 0.87, "relaxed_force_constant_N_per_m": 243, "ligand's_intrinsic_charge_e": -0.3}], "angles_degrees": {"C–Ge–Cl": [112], "Cl–Ge–Cl": [107]}, "centre's_charge_e": {"intrinsic": 0.99, "Bader": 1.8}, "dipole_moment_D": 3.42, "highest_filled_level_eV": -8.45, "orbital_gap_eV": 7.13, "zero_point_energy_kJ_per_mol": 330.8, "entropy_at_298_K_J_per_mol_K": 439, "strongest_harmonic_infrared_bands_[cm⁻¹,km/mol]": [[397, 39], [428, 174], [1207, 42], [3037, 61], [3110, 36]], "atoms_Å": "Ge 0.000 0.000 0.000; C 1.409 -0.781 -2.318; C 1.702 -0.147 -0.966; C 2.629 -1.022 -0.134; C 2.263 1.259 -1.125; H 0.724 -0.173 -2.912; H 0.982 -1.780 -2.214; H 2.345 -0.873 -2.878; H 2.223 -2.025 0.007; H 2.825 -0.587 0.848; H 3.587 -1.119 -0.654; H 2.452 1.733 -0.160; H 1.593 1.901 -1.700; H 3.215 1.203 -1.662; Cl -1.414 1.216 -1.053; Cl 0.254 0.875 1.939; Cl -0.917 -1.914 0.293"}}, {"species": "GeHCl3", "name": "trichlorogermane", "formula": "HCl3Ge", "spin": "singlet", "starts_relaxed": {"by the learned potential": 16, "by DFT, until clearly higher": 3}, "in_PBE0-D3(BJ)": {"bonds_to_the_centre": [{"ligand": "H", "count": 1, "distances_Å": {"Ge–H": 1.516}, "bond_order": 0.87, "relaxed_force_constant_N_per_m": 286, "ligand's_intrinsic_charge_e": -0.07}, {"ligand": "Cl", "count": 3, "distances_Å": {"Ge–Cl": 2.123}, "bond_order": 0.9, "relaxed_force_constant_N_per_m": 267, "ligand's_intrinsic_charge_e": -0.28}], "angles_degrees": {"Cl–Ge–Cl": [108], "Cl–Ge–H": [110, 111]}, "centre's_charge_e": {"intrinsic": 0.92, "Bader": 1.84}, "dipole_moment_D": 1.48, "highest_filled_level_eV": -9.39, "orbital_gap_eV": 7.68, "zero_point_energy_kJ_per_mol": 32.2, "entropy_at_298_K_J_per_mol_K": 329, "strongest_harmonic_infrared_bands_[cm⁻¹,km/mol]": [[178, 7], [416, 12], [444, 189], [702, 101], [2209, 36]], "atoms_Å": "Ge 0.000 0.000 0.000; H 1.104 -0.833 -0.620; Cl 0.609 2.025 0.188; Cl -0.490 -0.735 1.931; Cl -1.747 -0.065 -1.206"}}, {"species": "Me2C=CH2", "name": "isobutene", "formula": "C4H8", "smiles": "C=C(C)C", "spin": "singlet"}], "run_times": ["search over shapes, conformers and spins, with the learned potential OrbMol-v2, 3 runs (5 to 17 atoms): 15 to 51 s each on 4 vCPUs (AMD EPYC, Intel Xeon).", "PBE0-D3(BJ) relaxations and vibrations, in the DFT code (17 atoms): 209 s on 8 vCPUs (AMD EPYC).", "single points in four functionals, with PBE0's charges and bond orders, in the DFT code, 2 runs (17 atoms): 96 to 189 s each on 8 vCPUs (AMD EPYC).", "PBE0-D3(BJ) relaxations and vibrations, in the DFT code, 2 runs (5 to 12 atoms): 16 to 222 s each on 4 vCPUs (AMD EPYC).", "single points in four functionals, with PBE0's charges and bond orders, in the DFT code, 2 runs (5 to 12 atoms): 49 to 53 s each on 4 vCPUs (AMD EPYC).", "CCSD(T) in a triple-zeta basis, and MP2 in a quadruple-zeta one, in the DFT code, 2 runs (17 atoms): 442 to 474 s each on 16 vCPUs (AMD EPYC).", "CCSD(T) in a triple-zeta basis, and MP2 in a quadruple-zeta one, in the DFT code, 2 runs (5 to 12 atoms): 16 to 20 s each on 8 vCPUs (AMD EPYC).", "search for the saddle point, with the learned potential OrbMol-v2 (17 atoms): 214 s on 4 vCPUs (AMD EPYC).", "PBE0-D3(BJ) saddle search and vibrations, in the DFT code (17 atoms): 486 s on 8 vCPUs (AMD EPYC)."]}